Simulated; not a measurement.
{"formula": "SiSe2", "space_group": "P-4m2", "property": "relaxed structure and formation energy", "method": {"name": "r²SCAN+rVV10", "program": "dft", "known_error": "On layered crystals in our tests, it missed measured formation enthalpies by 0.08 eV per atom and volumes by 1.9% on average. Its competing phases and elements may have used any of our builds. Put on one zero, their energies agreed within 0.13 meV per atom in nine of ten, but about one magnetic run in fifty ended in another state."}, "notes": ["The hull is built from a list of measured and predicted phases of these elements, in the same method. Most of those were relaxed by a learned potential and then loosely by DFT, which in a few left the potential's cell as it was.", "The formation energy is relative to diamond Si and trigonal Se.", "The list of phases keeps few compounds that are far from stable, so others may well be bound, and the lowest mixture would then be lower.", "The gap in r²SCAN+rVV10 is typically 20 to 30% too narrow, by our tests."], "values": {"formation_energy_eV_per_atom": -0.442, "energy_above_hull_meV_per_atom": 62, "cohesive_energy_eV_per_atom": 3.85, "band_gap_eV": 1.23, "gap_is_direct": false, "least_direct_gap_eV": 1.32, "density_g_per_cm3": 4.16, "volume_Å3_per_atom": 24.76, "magnetic_order": "none", "dimensions_of_bonding": 2, "is_polar": false, "nearest_neighbours_Å": {"Si–Se": 2.3}, "neighbours": {"Si": "4 Se at 2.30 Å [SiSe₄ tetrahedron, angles 101 to 114°]", "Se": "2 Si at 2.30 Å (101° apart)"}, "shortest_distances_of_other_pairs_Å": {"Si–Si": 3.56}, "lowest_mixture_of_other_formulas": [{"formula": "Se", "share_of_atoms": 0.667}, {"formula": "Si", "share_of_atoms": 0.333}], "energy_above_that_mixture_meV_per_atom": -442}, "measured": ["Measured on SiSe2 (phase not stated): band gap 2.4 eV.", "Measured on SiSe2 (phase not stated): cohesive energy 3.61 eV per atom (heats of formation).", "Measured on SiSe2 (Ibam): density 3.65 g/cm³.", "Measured on SiSe2 (Ibam): formation enthalpy -180 kJ/mol (298 K, thermochemical tables).", "Measured on SiSe2 (phase not stated): formation enthalpy -177.6 kJ/mol, or -0.6136 eV/atom (single crystal, 298.15 K, fluorine combustion calorimetry).", "Measured on SiSe2 (Ibam): volume 28.28 Å³/atom (diffraction).", "Measured on SiSe2 (Ibam): volume 28.25 Å³/atom (diffraction)."], "structure": {"cell": {"a": 3.557, "c": 5.87}, "sites": [["Si", "1a", 0, 0, 0], ["Se", "2g", 0, 0.5, 0.2483]], "relaxed_in": "r²SCAN+rVV10", "before_relaxation": {"source": "a calculated one from the Alexandria database", "space_group": "P1", "cell": {"a": 3.594, "b": 3.594, "c": 6.9, "alpha": 83.28, "beta": 88.08, "gamma": 86.96}, "sites": [["Si", "1a", 0, 0, 0], ["Se", "1a", 0.5112, 0.0479, 0.7849], ["Se", "1a", 0.9884, 0.4522, 0.2151]]}}, "notes_on_the_results": {"notes": ["DFT reaches this structure both by itself and after a learned potential has taken the relaxation's first steps. No distortion of lower symmetry was looked for, except any that an order of spins or orbitals brings, so the crystal may be unstable against one.", "The crystal's relaxation began in space group P1 with 3 atoms in the primitive cell, and ended within 0.03 Å of the higher symmetry of space group P-4m2.", "Through its 4 Se, Si shares corners with 4 Si (Si–Se–Si 101°).", "The strongest bonds, judged by their lengths, form layers, and the shortest contact between those is Se–Se at 3.88 Å.", "The crystal lies 62 meV per atom above another structure of this formula, one built by analogy with a form of SiS₂, in space group P2_1/c. That structure has a formation energy of −0.504 eV per atom and 26.6 Å³ per atom, and is listed with 12 atoms in its primitive cell. On its own mesh of k-points, that structure's gap is 2.6 eV in r²SCAN+rVV10.", "Another structure of this formula, a measured one (COD 2107125) in space group Ibam, whose strongest bonds, judged by their lengths, form chains, lies 47 meV per atom below the crystal.", "No moments survive from a start with parallel spins.", "The band gap is indirect, from R to M. The least direct gap lies at R."]}, "run_times": {"relaxation_and_ground_state": ["The learned potential PET-MAD, first guess at the structure, which DFT may not use (3 atoms): 15 s on 4 vCPUs (AMD EPYC).", "r²SCAN+rVV10 single point, 2 runs (3 atoms, 120 k-points, spin-polarised): 12 to 13 s each on 4 vCPUs (AMD EPYC).", "r²SCAN+rVV10 relaxation, 5 runs (3 atoms): from 9 s (128 k-points, 4 steps) to 18 s (120 k-points, 9 steps) on 4 vCPUs (AMD EPYC), summing to 64 s.", "r²SCAN+rVV10 single point with band energies, 2 runs (3 atoms, 128 k-points): 7 s (bands at 23 k-points) and 10 s (bands at 139 k-points) on 4 vCPUs (AMD EPYC).", "Together these used 8.1 vCPU-minutes."]}}